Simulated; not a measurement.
{"formula": "Dy2O2Te", "space_group": "I4/mmm", "property": "infrared spectrum", "method": {"name": "r²SCAN, from the harmonic vibrations at Γ and the Born charges", "program": "our DFT code", "known_error": "In our tests of r²SCAN on 200 measured infrared and Raman lines of 41 crystals, half of the frequencies were within 1.6% and nine in ten within 7%, soft ones worst, but no intensity was compared with a measurement; none of those tests used our PAW files with 4f in the core."}, "notes": ["By symmetry, the optical modes are A1g + B1g + 2Eg, seen in Raman spectra alone; and 2A2u + 2Eu, seen in infrared spectra alone.", "Only a few kinds of bond are examined in naming a mode's motion, so it may also stretch others.", "The lines are at their harmonic, transverse frequencies. Stability away from Γ wasn't calculated. Intensities are areas, averaged over directions and for a mole of the formula as it's written. A relative one has the largest as 100, and is null where symmetry forbids the line. Brackets give the direction of the field that is absorbed. Only the main shares of the kinetic energy are given.", "The values leave out spin–orbit coupling.", "The remaining notes are on the crystal's structure and ground state.", "A real form can lie above another if it is made at high pressure or temperature. DFT can also misrank two forms, as r²SCAN puts rutile above anatase, and hcp Co above bcc.", "Dy is calculated as trivalent, with its 4f electrons held in the core, so their moment and levels are left out. Its PAW file is pslibrary's, regenerated with an added f projector that was set by agreement with VASP.", "The gap in r²SCAN is typically 20 to 30% too narrow, by our tests.", "The ground state's values with spin–orbit coupling are our DFT code's without it, plus the changes that VASP finds in r²SCAN, since our DFT code can't add it with our PAW files that hold 4f electrons in the core."], "caution": "The crystal's structure or ground state is in some doubt; see the notes after the results.", "values": {"infrared_active_lines": 4, "strongest_line_cm-1": 371, "its_intensity_km_per_mol": 2537, "total_intensity_km_per_mol": 3958, "highest_polar_longitudinal_frequency_cm-1": 559, "lines": [{"frequency_cm-1": 63, "symmetry": "Eu (⊥ c)", "relative_intensity": 9, "raman_active": false, "kinetic_energy": "Te 74%, Dy 25%"}, {"frequency_cm-1": 106, "symmetry": "A2u (∥ c)", "relative_intensity": 4, "raman_active": false, "kinetic_energy": "Te 72%, Dy 28%"}, {"frequency_cm-1": 122, "symmetry": "Eg", "relative_intensity": null, "raman_active": true, "kinetic_energy": "Dy 100%"}, {"frequency_cm-1": 188, "symmetry": "A1g", "relative_intensity": null, "raman_active": true, "kinetic_energy": "Dy 100%"}, {"frequency_cm-1": 371, "symmetry": "Eu (⊥ c)", "relative_intensity": 100, "raman_active": false, "kinetic_energy": "O 92%", "motion": "stretches Dy–O"}, {"frequency_cm-1": 373, "symmetry": "B1g", "relative_intensity": null, "raman_active": true, "kinetic_energy": "O 100%", "motion": "stretches Dy–O"}, {"frequency_cm-1": 448, "symmetry": "A2u (∥ c)", "relative_intensity": 43, "raman_active": false, "kinetic_energy": "O 93%", "motion": "stretches Dy–O"}, {"frequency_cm-1": 527, "symmetry": "Eg", "relative_intensity": null, "raman_active": true, "kinetic_energy": "O 100%", "motion": "stretches Dy–O"}]}, "structure": {"cell": {"a": 3.911, "c": 12.439}, "sites": [["Dy", "4e", 0, 0, 0.3372], ["O", "4d", 0, 0.5, 0.25], ["Te", "2a", 0, 0, 0]], "relaxed_in": "r²SCAN", "starting_structure": "a measured one from the Crystallography Open Database"}, "ground_state": {"method": "r²SCAN", "program": "our DFT code", "energy_above_hull_meV_per_atom": 8, "magnetic_order_without_4f_moments": "none"}, "notes_on_the_results": {"notes": ["The Born charges, as means over directions and each element's atoms, are 4.19 for Dy, −2.95 for O and −2.48 for Te. A line's dipole needn't follow from the mean Born charges, since their principal values run from −2.81 to −1.82 for Te.", "The remaining notes are on the crystal's structure and ground state.", "The crystal lies 8 meV per atom above another structure of this formula, one from our own calculations in space group Pnma."]}, "run_times": {"this_property": ["Our DFT code, r²SCAN DFPT Γ-point phonons, permittivity and Born charges with their ground state (5 atoms, 147 k-points, 256-point k-mesh for the field's response in a reduced basis, 1,440-point k-mesh for the sum of the electric susceptibility): 3.3 min on 4 vCPUs (AMD EPYC)."]}}